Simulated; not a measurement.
{"material": "Pt₃Sn on AlGaAs₂(110)", "family": "metallic compounds on III–V and II–VI semiconductors", "design": {"semiconductor": "AlGaAs2", "face": "(110)", "contact": "Pt3Sn"}, "name": "Pt₃Sn on AlGaAs₂(110)", "semiconductor": "AlGaAs2", "semiconductor_face": "(110)", "contact": "Pt3Sn", "contact_structure": "relaxed from COD 1523555", "contact_space_group": "Pm-3m", "spin": "none, so any magnetic order is left out", "terminating_element": null, "segregated_element": null, "method": "Periodic cells of alternating semiconductor and contact, each with two interfaces and its own orientation of the contact, which takes the strain. The learned potential PET-MAD chose each cell's endings and arrangement. Our DFT code then relaxed all but the semiconductor's middle in r²SCAN (PAW, 480 eV). A barrier joins r²SCAN's Fermi level to the bulk's HSE06 band edges through the electrostatic potential in that middle, with spin–orbit coupling in the valence edge. It and the interface energy are means of the cell's two interfaces. The interface energy is against the bulk semiconductor and the strained contact, whose strain energy is the learned potential's, at the chemical potentials given, which are in the middle of any range that is left free, and against the pure element for any added atoms. That with no reservoir has each cell at the potentials that favour it least, of those that the two crystals allow with the difference between the two mixed elements held as given. A relaxation has settled once its forces are under 0.12 eV/Å and the next step promises under 0.03 eV, or once they are under 0.35 eV/Å and two steps have gained under 0.03 eV.", "check_against_measurements": {"summary": "This method failed its comparison with measurements on such contacts. Against 47 published barriers of cleanly laid contacts on III–V crystals, nearly all pure metals and two on an antimony-covered face, it was 0.30 eV off (root mean square), and 0.19 eV too low on average. The difference between two contacts on one crystal was 0.22 eV off, which is worse than the 0.17 eV of predicting none, though the difference between two semiconductors under one metal did beat that. These compounds, the ordered alloys and interface energies are unchecked. So these values are this method's, and aren't known to be a real contact's.", "properties": {}}, "notes": ["arsenic's chemical potential is against its layers as r²SCAN relaxed them, which lie much further apart than in grey arsenic", "every interface is clean and at 0 K; the search lets the outer 3 to 4 Å of each crystal mix, which for a reactive metal can take up most or all of the contact, as that may be only 11 Å thick", "the search is short and can miss the lowest arrangement, and the barriers have no image lowering or band bending", "the k-mesh is shifted to leave out the zone's centre, so states at a band's very edge aren't sampled; a negative barrier means that the Fermi level lies in the band, and its size is rough", "VASP supplied the band edges' small steps from the k-mesh to the true extrema, and the spin–orbit shift", "the two mixed elements' chemical potentials differ as the energies of formation of AlAs and GaAs do, or as nearly as the contact allows", "AlGaAs₂ is an ordered crystal, which stands for the alloy with equal parts", "a parent compound's calculated gap is 0.2 to 0.4 eV too narrow, so this crystal's is probably narrower than the real alloy's"], "caution": "Some of these results are doubtful; see the notes after them.", "electron_barrier_eV": 0.74, "hole_barrier_eV": 1.0, "hse06_band_gap_eV": 1.74, "interface_energy_J_per_m2": 0.09, "interface_energy_with_no_reservoir_J_per_m2": 0.39, "values_are": "means over the cells", "cells_without_a_result": 0, "barrier_standard_error_eV": 0.16, "barrier_standard_error_is": "from these cells' scatter", "chemical_potentials_against_the_elements_eV": {"Al": -0.79, "Ga": -0.45, "As": -0.45, "Pt": -0.28, "Sn": -0.85}, "cells": [{"contact_face": "(110)", "contact_strains_percent": [-0.3, -0.5], "area_angstrom2": 45.5, "formula": "Al14As26Ga12Pt28Sn8", "electron_barrier_eV": 0.74, "hole_barrier_eV": 1.0, "interface_energy_J_per_m2": -0.02, "k_mesh": [4, 4, 1], "largest_force_eV_per_angstrom": 0.045, "relaxation_settled": true, "thickest_mixed_layer_angstrom": 0.0, "contact_atoms": 36, "contact_atoms_over_3.6_angstrom_from_the_semiconductors": 20, "structure_from_the_learned_potential": {"lattice_angstrom": [[4.015, 5.667, 0.0], [-4.015, 5.667, 0.0], [-0.009, -2.834, 38.998]], "species": ["Pt", "Pt", "Pt", "Pt", "Sn", "Pt", "Pt", "Sn", "Pt", "Pt", "Pt", "Pt", "Al", "Al", "As", "As", "As", "As", "Ga", "Ga", "Al", "Al", "As", "As", "Ga", "As", "Ga", "As", "Al", "Al", "As", "As", "Ga", "As", "Ga", "As", "Al", "Al", "As", "As", "Ga", "As", "Ga", "As", "Al", "Al", "As", "As", "Ga", "As", "Ga", "As", "As", "As", "Al", "Al", "Ga", "Ga", "As", "As", "As", "As", "Al", "Al", "Pt", "Pt", "Pt", "Pt", "Sn", "Pt", "Pt", "Sn", "Pt", "Pt", "Pt", "Pt", "Pt", "Pt", "Sn", "Sn", "Pt", "Pt", "Pt", "Pt", "Pt", "Pt", "Sn", "Sn"], "cartesian_positions_angstrom": [[-0.002, 6.028, -16.648], [0.017, 0.361, -16.649], [0.012, 8.865, -16.627], [0.002, 3.2, -16.627], [-2.001, 4.602, -15.276], [2.016, 7.424, -15.235], [-2.001, 7.482, -15.232], [2.015, 4.606, -15.134], [-0.004, 6.034, -13.753], [0.016, 0.366, -13.751], [-0.022, 8.76, -13.665], [0.028, 3.092, -13.663], [2.012, 7.376, -12.709], [-2.002, 7.495, -12.663], [-0.719, 4.59, -11.942], [0.732, 10.255, -11.939], [2.012, 7.029, -10.18], [-2.003, 7.222, -10.1], [0.055, 11.397, -9.862], [-0.047, 5.731, -9.862], [2.01, 8.438, -8.096], [-2.005, 8.528, -8.035], [0.029, 9.877, -7.982], [-0.025, 4.21, -7.982], [4.015, 5.667, -6.022], [-2.007, 7.089, -6.022], [0.0, 5.667, -6.022], [2.007, 7.089, -6.022], [2.007, 2.833, -4.015], [2.007, 8.5, -4.015], [0.0, 9.911, -4.015], [0.0, 4.245, -4.015], [4.015, 5.667, -2.007], [-2.007, 7.089, -2.007], [0.0, 5.667, -2.007], [2.007, 7.089, -2.007], [-2.007, 8.5, 0.0], [2.007, 8.5, 0.0], [0.0, 9.911, 0.0], [0.0, 4.245, 0.0], [4.015, 5.667, 2.007], [-2.007, 7.089, 2.007], [0.0, 5.667, 2.007], [2.007, 7.089, 2.007], [-2.007, 8.5, 4.015], [2.007, 8.5, 4.015], [0.0, 9.911, 4.015], [0.0, 4.245, 4.015], [4.015, 5.667, 6.022], [-2.007, 7.089, 6.022], [0.0, 5.667, 6.022], [2.007, 7.089, 6.022], [0.023, 4.21, 7.982], [-0.029, 9.877, 7.981], [2.005, 8.527, 8.034], [-2.011, 8.439, 8.094], [0.048, 5.729, 9.862], [-0.051, 11.396, 9.86], [2.006, 7.22, 10.099], [-2.008, 7.029, 10.177], [0.724, 4.596, 11.943], [-0.725, 10.266, 11.944], [2.005, 7.508, 12.662], [-2.012, 7.382, 12.712], [0.017, 8.766, 13.665], [-0.032, 3.102, 13.667], [0.007, 6.041, 13.751], [-0.011, 0.376, 13.754], [-2.01, 4.613, 15.135], [2.004, 7.489, 15.227], [-2.01, 7.434, 15.234], [2.004, 4.612, 15.276], [-0.012, 8.872, 16.622], [0.007, 3.204, 16.624], [0.002, 6.036, 16.65], [-0.007, 0.369, 16.65], [2.005, 4.613, 18.071], [-2.01, 4.601, 18.007], [-2.008, 7.445, 18.114], [2.006, 7.442, 18.091], [-0.023, 6.016, 19.505], [0.02, 0.349, 19.505], [-0.001, 8.852, 19.492], [-0.004, 3.185, 19.492], [-2.009, 7.443, 20.988], [2.005, 7.43, 20.924], [-2.008, 4.604, 20.89], [2.007, 4.607, 20.902]]}, "structure_relaxed_in_r2scan": {"lattice_angstrom": [[4.015, 5.667, 0.0], [-4.015, 5.667, 0.0], [-0.007, -2.857, 39.011]], "species": ["Pt", "Pt", "Pt", "Pt", "Sn", "Pt", "Pt", "Sn", "Pt", "Pt", "Pt", "Pt", "Al", "Al", "As", "As", "As", "As", "Ga", "Ga", "Al", "Al", "As", "As", "Ga", "As", "Ga", "As", "Al", "Al", "As", "As", "Ga", "As", "Ga", "As", "Al", "Al", "As", "As", "Ga", "As", "Ga", "As", "Al", "Al", "As", "As", "Ga", "As", "Ga", "As", "As", "As", "Al", "Al", "Ga", "Ga", "As", "As", "As", "As", "Al", "Al", "Pt", "Pt", "Pt", "Pt", "Sn", "Pt", "Pt", "Sn", "Pt", "Pt", "Pt", "Pt", "Pt", "Pt", "Sn", "Sn", "Pt", "Pt", "Pt", "Pt", "Pt", "Pt", "Sn", "Sn"], "cartesian_positions_angstrom": [[-0.029, 6.036, -16.656], [0.041, 0.37, -16.656], [0.029, 8.888, -16.655], [-0.016, 3.222, -16.654], [-2.002, 4.596, -15.234], [2.014, 7.411, -15.266], [-2.001, 7.523, -15.261], [2.014, 4.609, -15.046], [-0.032, 6.044, -13.765], [0.044, 0.377, -13.764], [-0.002, 8.758, -13.655], [0.013, 3.092, -13.655], [2.013, 7.334, -12.712], [-2.002, 7.537, -12.651], [-0.714, 4.6, -11.949], [0.726, 10.267, -11.949], [2.011, 7.016, -10.179], [-2.003, 7.233, -10.091], [0.061, 11.396, -9.86], [-0.052, 5.729, -9.86], [2.01, 8.433, -8.099], [-2.005, 8.53, -8.03], [0.03, 9.88, -7.978], [-0.026, 4.213, -7.977], [4.015, 5.667, -6.022], [-2.007, 7.089, -6.022], [0.0, 5.667, -6.022], [2.007, 7.089, -6.022], [2.007, 2.833, -4.015], [2.007, 8.5, -4.015], [0.0, 9.911, -4.015], [0.0, 4.245, -4.015], [4.015, 5.667, -2.007], [-2.007, 7.089, -2.007], [0.0, 5.667, -2.007], [2.007, 7.089, -2.007], [-2.007, 8.5, 0.0], [2.007, 8.5, 0.0], [0.0, 9.911, 0.0], [0.0, 4.245, 0.0], [4.015, 5.667, 2.007], [-2.007, 7.089, 2.007], [0.0, 5.667, 2.007], [2.007, 7.089, 2.007], [-2.007, 8.5, 4.015], [2.007, 8.5, 4.015], [0.0, 9.911, 4.015], [0.0, 4.245, 4.015], [4.015, 5.667, 6.022], [-2.007, 7.089, 6.022], [0.0, 5.667, 6.022], [2.007, 7.089, 6.022], [0.027, 4.213, 7.976], [-0.03, 9.879, 7.976], [2.006, 8.531, 8.029], [-2.009, 8.433, 8.099], [0.055, 5.729, 9.858], [-0.057, 11.396, 9.858], [2.006, 7.233, 10.089], [-2.009, 7.016, 10.178], [0.719, 4.602, 11.947], [-0.721, 10.269, 11.947], [2.006, 7.539, 12.647], [-2.009, 7.334, 12.712], [0.003, 8.759, 13.653], [-0.007, 3.092, 13.652], [0.035, 6.045, 13.762], [-0.038, 0.379, 13.763], [-2.008, 4.607, 15.043], [2.006, 7.523, 15.254], [-2.009, 7.408, 15.268], [2.005, 4.598, 15.23], [-0.031, 8.883, 16.649], [0.028, 3.216, 16.65], [0.026, 6.03, 16.655], [-0.028, 0.363, 16.655], [2.006, 4.626, 18.117], [-2.009, 4.612, 17.986], [-2.009, 7.459, 18.107], [2.006, 7.454, 18.076], [-0.054, 6.038, 19.497], [0.051, 0.371, 19.497], [0.007, 8.872, 19.51], [-0.01, 3.205, 19.51], [-2.009, 7.46, 21.019], [2.006, 7.423, 20.892], [-2.009, 4.613, 20.911], [2.006, 4.61, 20.924]]}}, {"contact_face": "(110)", "contact_strains_percent": [-0.3, -0.5], "area_angstrom2": 68.3, "formula": "Al22As37Ga19Pt43Sn12", "electron_barrier_eV": 1.03, "hole_barrier_eV": 0.71, "interface_energy_J_per_m2": 0.22, "k_mesh": [4, 4, 1], "largest_force_eV_per_angstrom": 0.055, "relaxation_settled": true, "thickest_mixed_layer_angstrom": 2.8, "contact_atoms": 55, "contact_atoms_over_3.6_angstrom_from_the_semiconductors": 24, "structure_from_the_learned_potential": {"lattice_angstrom": [[4.015, 5.667, 0.0], [-8.029, 5.667, 0.0], [-1.392, -1.943, 39.028]], "species": ["Pt", "Pt", "Pt", "Pt", "Pt", "Pt", "Sn", "Sn", "Sn", "Pt", "Pt", "Al", "Al", "Pt", "Al", "Pt", "Pt", "Pt", "Al", "Pt", "Pt", "As", "Pt", "As", "Ga", "As", "As", "As", "Ga", "Ga", "Al", "Al", "Al", "As", "As", "As", "Ga", "As", "Ga", "As", "Ga", "As", "Al", "Al", "Al", "As", "As", "As", "Ga", "As", "Ga", "As", "Ga", "As", "Al", "Al", "Al", "As", "As", "As", "Ga", "As", "Ga", "As", "Ga", "As", "Al", "Al", "Al", "As", "As", "As", "Ga", "As", "Ga", "As", "Ga", "As", "As", "As", "As", "Al", "Al", "Al", "Ga", "Ga", "As", "As", "As", "Ga", "As", "Pt", "As", "Pt", "Pt", "Pt", "Pt", "Ga", "Al", "Al", "Pt", "Pt", "Al", "Pt", "Sn", "Sn", "Pt", "Pt", "Sn", "Pt", "Pt", "Pt", "Pt", "Pt", "Pt", "Pt", "Sn", "Pt", "Sn", "Pt", "Sn", "Pt", "Pt", "Pt", "Pt", "Pt", "Pt", "Pt", "Sn", "Pt", "Sn", "Pt", "Sn"], "cartesian_positions_angstrom": [[1.974, 4.602, -16.487], [-7.318, 5.808, -16.579], [-1.929, 7.408, -16.57], [-3.307, 2.693, -16.474], [-4.616, 6.825, -16.072], [-0.664, 3.703, -16.599], [-2.583, 5.064, -15.348], [-1.498, 1.279, -15.253], [-3.905, 9.209, -15.145], [-5.284, 4.213, -15.271], [-7.132, 8.067, -14.716], [-0.685, 7.596, -14.385], [-4.543, 6.447, -13.573], [2.456, 4.925, -13.525], [0.066, 4.314, -13.304], [-6.786, 5.44, -13.36], [-2.064, 5.814, -12.921], [0.557, 6.712, -12.417], [-0.363, 1.476, -12.586], [-1.741, 8.553, -12.244], [-5.939, 8.062, -12.253], [-4.005, 9.603, -11.751], [-1.601, 3.372, -11.654], [-3.869, 4.403, -11.803], [-0.426, 5.334, -10.395], [2.039, 7.021, -10.219], [-2.002, 7.229, -10.093], [-6.029, 7.079, -10.024], [-3.968, 11.25, -9.886], [-3.998, 5.804, -9.816], [-1.983, 2.781, -8.102], [-1.968, 8.531, -8.003], [-6.074, 8.504, -8.036], [-0.018, 4.272, -8.12], [-3.965, 4.224, -7.978], [-4.029, 9.845, -7.932], [-4.015, 5.667, -6.022], [-2.007, 7.089, -6.022], [4.015, 5.667, -6.022], [-6.022, 7.089, -6.022], [0.0, 5.667, -6.022], [-2.007, 1.422, -6.022], [-2.007, 8.5, -4.015], [2.007, 2.833, -4.015], [-2.007, 2.833, -4.015], [-4.015, 4.245, -4.015], [-4.015, 9.911, -4.015], [0.0, 4.245, -4.015], [-4.015, 5.667, -2.007], [-2.007, 7.089, -2.007], [4.015, 5.667, -2.007], [-6.022, 7.089, -2.007], [0.0, 5.667, -2.007], [-2.007, 1.422, -2.007], [-2.007, 8.5, 0.0], [-6.022, 8.5, 0.0], [-2.007, 2.833, 0.0], [-4.015, 4.245, 0.0], [-4.015, 9.911, 0.0], [0.0, 4.245, 0.0], [-4.015, 5.667, 2.007], [-2.007, 7.089, 2.007], [4.015, 5.667, 2.007], [-6.022, 7.089, 2.007], [0.0, 5.667, 2.007], [-2.007, 1.422, 2.007], [-2.007, 8.5, 4.015], [-6.022, 8.5, 4.015], [-2.007, 2.833, 4.015], [-4.015, 4.245, 4.015], [-4.015, 9.911, 4.015], [0.0, 4.245, 4.015], [-4.015, 5.667, 6.022], [-2.007, 7.089, 6.022], [4.015, 5.667, 6.022], [-6.022, 7.089, 6.022], [0.0, 5.667, 6.022], [-2.007, 1.422, 6.022], [-4.034, 4.156, 7.946], [-4.005, 9.934, 8.032], [0.002, 4.28, 8.085], [-6.021, 8.551, 7.993], [-1.982, 2.843, 8.037], [-2.043, 8.452, 8.07], [-4.061, 5.625, 9.851], [-4.0, 11.518, 9.903], [-5.966, 7.151, 9.987], [-2.031, 6.993, 10.104], [1.959, 7.188, 10.121], [0.041, 5.529, 10.25], [-4.281, 3.989, 11.782], [-5.509, 8.608, 11.936], [-3.879, 10.358, 12.077], [0.156, 4.266, 12.371], [-2.223, 2.795, 12.234], [-2.352, 8.272, 12.212], [0.068, 1.459, 12.891], [-1.398, 6.06, 12.987], [1.676, 6.113, 13.011], [-4.324, 6.804, 13.007], [-6.166, 4.974, 13.805], [-3.389, 4.703, 13.974], [1.666, 2.998, 14.268], [0.11, 7.569, 14.394], [-2.494, 8.186, 15.237], [3.865, 6.023, 15.334], [1.189, 5.176, 15.315], [-4.961, 6.929, 15.35], [-1.305, 4.047, 15.416], [0.664, 2.605, 16.643], [-4.726, 9.371, 16.65], [-2.118, 1.861, 16.725], [-6.049, 4.696, 16.755], [-3.276, 5.353, 16.76], [-0.805, 6.549, 16.766], [-2.778, 7.96, 18.156], [-5.38, 6.984, 18.222], [-0.08, 0.349, 18.18], [1.286, 5.072, 18.164], [-1.293, 4.127, 18.307], [-4.112, 3.188, 18.106], [-6.118, 4.641, 19.685], [-3.419, 5.579, 19.562], [0.633, 2.641, 19.634], [-4.773, 9.353, 19.595], [-0.784, 6.53, 19.63], [-2.079, 1.735, 19.579], [-5.336, 6.99, 21.088], [0.003, 0.385, 21.074], [1.219, 5.049, 20.982], [-1.384, 4.088, 21.106], [-4.075, 3.214, 20.932], [-2.724, 7.982, 21.02]]}, "structure_relaxed_in_r2scan": {"lattice_angstrom": [[4.015, 5.667, 0.0], [-8.029, 5.667, 0.0], [-1.429, -2.02, 39.07]], "species": ["Pt", "Pt", "Pt", "Pt", "Pt", "Pt", "Sn", "Sn", "Sn", "Pt", "Pt", "Al", "Al", "Pt", "Al", "Pt", "Pt", "Pt", "Al", "Pt", "Pt", "As", "Pt", "As", "Ga", "As", "As", "As", "Ga", "Ga", "Al", "Al", "Al", "As", "As", "As", "Ga", "As", "Ga", "As", "Ga", "As", "Al", "Al", "Al", "As", "As", "As", "Ga", "As", "Ga", "As", "Ga", "As", "Al", "Al", "Al", "As", "As", "As", "Ga", "As", "Ga", "As", "Ga", "As", "Al", "Al", "Al", "As", "As", "As", "Ga", "As", "Ga", "As", "Ga", "As", "As", "As", "As", "Al", "Al", "Al", "Ga", "Ga", "As", "As", "As", "Ga", "As", "Pt", "As", "Pt", "Pt", "Pt", "Pt", "Ga", "Al", "Al", "Pt", "Pt", "Al", "Pt", "Sn", "Sn", "Pt", "Pt", "Sn", "Pt", "Pt", "Pt", "Pt", "Pt", "Pt", "Pt", "Sn", "Pt", "Sn", "Pt", "Sn", "Pt", "Pt", "Pt", "Pt", "Pt", "Pt", "Pt", "Sn", "Pt", "Sn", "Pt", "Sn"], "cartesian_positions_angstrom": [[2.016, 4.724, -16.612], [-7.345, 5.911, -16.621], [-1.927, 7.504, -16.579], [-3.289, 2.798, -16.516], [-4.613, 6.934, -16.124], [-0.64, 3.76, -16.606], [-2.554, 5.152, -15.372], [-1.579, 1.317, -15.219], [-3.932, 9.332, -15.159], [-5.284, 4.332, -15.352], [-7.262, 8.133, -14.649], [-0.724, 7.724, -14.386], [-4.598, 6.549, -13.623], [2.458, 4.963, -13.487], [0.079, 4.377, -13.17], [-6.76, 5.416, -13.302], [-2.133, 5.862, -12.927], [0.541, 6.803, -12.465], [-0.388, 1.476, -12.594], [-1.73, 8.571, -12.173], [-5.985, 8.074, -12.185], [-4.033, 9.574, -11.738], [-1.558, 3.396, -11.547], [-3.838, 4.363, -11.887], [-0.333, 5.34, -10.369], [1.989, 6.978, -10.199], [-2.003, 7.155, -10.097], [-6.072, 7.015, -9.992], [-4.009, 11.204, -9.876], [-4.025, 5.748, -9.862], [-1.968, 2.787, -8.104], [-1.962, 8.5, -8.03], [-6.072, 8.488, -8.032], [-0.003, 4.276, -8.092], [-3.965, 4.211, -7.982], [-4.025, 9.823, -7.917], [-4.015, 5.667, -6.022], [-2.007, 7.089, -6.022], [4.015, 5.667, -6.022], [-6.022, 7.089, -6.022], [0.0, 5.667, -6.022], [-2.007, 1.422, -6.022], [-2.007, 8.5, -4.015], [2.007, 2.833, -4.015], [-2.007, 2.833, -4.015], [-4.015, 4.245, -4.015], [-4.015, 9.911, -4.015], [0.0, 4.245, -4.015], [-4.015, 5.667, -2.007], [-2.007, 7.089, -2.007], [4.015, 5.667, -2.007], [-6.022, 7.089, -2.007], [0.0, 5.667, -2.007], [-2.007, 1.422, -2.007], [-2.007, 8.5, 0.0], [-6.022, 8.5, 0.0], [-2.007, 2.833, 0.0], [-4.015, 4.245, 0.0], [-4.015, 9.911, 0.0], [0.0, 4.245, 0.0], [-4.015, 5.667, 2.007], [-2.007, 7.089, 2.007], [4.015, 5.667, 2.007], [-6.022, 7.089, 2.007], [0.0, 5.667, 2.007], [-2.007, 1.422, 2.007], [-2.007, 8.5, 4.015], [-6.022, 8.5, 4.015], [-2.007, 2.833, 4.015], [-4.015, 4.245, 4.015], [-4.015, 9.911, 4.015], [0.0, 4.245, 4.015], [-4.015, 5.667, 6.022], [-2.007, 7.089, 6.022], [4.015, 5.667, 6.022], [-6.022, 7.089, 6.022], [0.0, 5.667, 6.022], [-2.007, 1.422, 6.022], [-4.021, 4.183, 7.946], [-4.014, 9.924, 8.022], [0.002, 4.288, 8.071], [-6.033, 8.547, 7.997], [-1.979, 2.854, 8.028], [-2.031, 8.474, 8.066], [-4.02, 5.646, 9.863], [-4.028, 11.461, 9.934], [-5.989, 7.082, 9.95], [-2.002, 7.032, 10.094], [1.952, 7.164, 10.08], [0.03, 5.538, 10.239], [-4.221, 4.008, 11.758], [-5.568, 8.554, 11.85], [-3.889, 10.249, 12.096], [0.159, 4.244, 12.347], [-2.209, 2.753, 12.193], [-2.205, 8.23, 12.268], [0.056, 1.414, 12.868], [-1.394, 5.995, 12.976], [1.676, 6.08, 13.044], [-4.274, 6.883, 12.974], [-6.198, 4.962, 13.836], [-3.428, 4.726, 13.952], [1.652, 2.965, 14.242], [0.075, 7.537, 14.362], [-2.482, 8.204, 15.222], [3.839, 6.011, 15.318], [1.193, 5.137, 15.327], [-4.929, 6.916, 15.296], [-1.336, 4.03, 15.384], [0.616, 2.597, 16.64], [-4.733, 9.346, 16.684], [-2.133, 1.87, 16.735], [-6.049, 4.689, 16.806], [-3.263, 5.368, 16.742], [-0.793, 6.536, 16.773], [-2.77, 7.982, 18.148], [-5.384, 6.992, 18.174], [-0.077, 0.353, 18.186], [1.285, 5.084, 18.153], [-1.287, 4.123, 18.324], [-4.093, 3.2, 18.084], [-6.125, 4.649, 19.744], [-3.447, 5.583, 19.515], [0.682, 2.638, 19.624], [-4.753, 9.362, 19.616], [-0.802, 6.571, 19.628], [-2.06, 1.756, 19.6], [-5.32, 6.988, 21.1], [-0.024, 0.403, 21.098], [1.192, 5.091, 20.951], [-1.411, 4.108, 21.133], [-4.051, 3.231, 20.954], [-2.731, 7.973, 21.014]]}}, {"contact_face": "(100)", "contact_strains_percent": [5.8, -0.5], "area_angstrom2": 68.3, "formula": "Al21As39Ga18Pt44Sn12", "electron_barrier_eV": 0.46, "hole_barrier_eV": 1.28, "interface_energy_J_per_m2": 0.07, "k_mesh": [6, 2, 1], "largest_force_eV_per_angstrom": 0.101, "relaxation_settled": true, "thickest_mixed_layer_angstrom": 0.0, "contact_atoms": 56, "contact_atoms_over_3.6_angstrom_from_the_semiconductors": 32, "structure_from_the_learned_potential": {"lattice_angstrom": [[0.0, 5.667, 0.0], [-12.044, 0.0, 0.0], [-0.011, 0.002, 39.553]], "species": ["Pt", "Sn", "Sn", "Sn", "Pt", "Pt", "Sn", "Pt", "Pt", "Pt", "Pt", "Pt", "Pt", "Pt", "Pt", "Pt", "As", "Al", "Al", "Al", "As", "As", "As", "As", "Ga", "As", "Ga", "Ga", "Al", "Al", "Al", "As", "As", "As", "Ga", "As", "Ga", "As", "Ga", "As", "Al", "Al", "Al", "As", "As", "As", "Ga", "As", "Ga", "As", "Ga", "As", "Al", "Al", "Al", "As", "As", "As", "Ga", "As", "Ga", "As", "Ga", "As", "Al", "Al", "Al", "As", "As", "As", "Ga", "As", "Ga", "As", "Ga", "As", "As", "As", "As", "Al", "Al", "Al", "Ga", "Ga", "As", "Ga", "As", "As", "As", "As", "Al", "Al", "Al", "As", "Pt", "Pt", "Pt", "Pt", "Pt", "Pt", "Pt", "Pt", "Pt", "Sn", "Pt", "Pt", "Sn", "Sn", "Sn", "Pt", "Pt", "Pt", "Pt", "Pt", "Pt", "Pt", "Pt", "Pt", "Sn", "Sn", "Sn", "Sn", "Pt", "Pt", "Pt", "Pt", "Pt", "Pt", "Pt", "Pt", "Pt", "Pt", "Pt", "Pt"], "cartesian_positions_angstrom": [[-3.999, 4.679, -16.19], [-4.0, 1.885, -16.081], [-7.009, 4.694, -15.919], [-1.006, 4.694, -15.92], [-7.051, 1.889, -15.884], [-0.963, 1.887, -15.883], [-10.025, 1.861, -15.766], [-10.028, 4.67, -15.684], [-2.61, 0.448, -14.084], [-5.41, 0.447, -14.092], [-5.408, 3.292, -14.031], [-2.613, 3.291, -14.026], [-8.293, 0.448, -13.766], [-11.769, 0.45, -13.765], [-11.785, 3.212, -13.725], [-8.282, 3.21, -13.725], [-4.01, 4.745, -12.571], [-10.031, 1.829, -12.544], [-1.403, 1.85, -12.479], [-6.614, 1.848, -12.482], [-8.801, 4.666, -11.916], [-11.254, 4.666, -11.916], [-6.056, 1.402, -10.123], [-1.962, 1.401, -10.123], [-4.011, 5.643, -10.174], [-10.031, 1.549, -10.019], [-11.984, 5.723, -9.812], [-8.079, 5.725, -9.81], [-5.995, 2.807, -8.067], [-2.029, 2.806, -8.067], [-10.036, 2.869, -7.985], [-4.012, 4.25, -8.118], [-0.018, 4.2, -7.959], [-8.008, 4.2, -7.959], [-8.029, 0.0, -6.022], [-10.037, 1.422, -6.022], [-4.015, 0.0, -6.022], [-6.022, 1.422, -6.022], [0.0, 0.0, -6.022], [-2.007, 1.422, -6.022], [-10.037, 2.833, -4.015], [-6.022, 2.833, -4.015], [-2.007, 2.833, -4.015], [-8.029, 4.245, -4.015], [-4.015, 4.245, -4.015], [0.0, 4.245, -4.015], [-8.029, 0.0, -2.007], [-10.037, 1.422, -2.007], [-4.015, 0.0, -2.007], [-6.022, 1.422, -2.007], [0.0, 0.0, -2.007], [-2.007, 1.422, -2.007], [-10.037, 2.833, 0.0], [-6.022, 2.833, 0.0], [-2.007, 2.833, 0.0], [-8.029, 4.245, 0.0], [-4.015, 4.245, 0.0], [0.0, 4.245, 0.0], [-8.029, 0.0, 2.007], [-10.037, 1.422, 2.007], [-4.015, 0.0, 2.007], [-6.022, 1.422, 2.007], [0.0, 0.0, 2.007], [-2.007, 1.422, 2.007], [-10.037, 2.833, 4.015], [-6.022, 2.833, 4.015], [-2.007, 2.833, 4.015], [-8.029, 4.245, 4.015], [-4.015, 4.245, 4.015], [0.0, 4.245, 4.015], [-8.029, 0.0, 6.022], [-10.037, 1.422, 6.022], [-4.015, 0.0, 6.022], [-6.022, 1.422, 6.022], [0.0, 0.0, 6.022], [-2.007, 1.422, 6.022], [-8.014, 4.199, 7.956], [-0.022, 4.201, 7.959], [-4.02, 4.246, 8.111], [-10.041, 2.868, 7.984], [-6.003, 2.806, 8.065], [-2.034, 2.808, 8.064], [-8.085, 5.725, 9.806], [-11.992, 5.727, 9.81], [-10.038, 1.548, 10.02], [-4.017, 5.639, 10.169], [-1.971, 1.401, 10.12], [-6.061, 1.399, 10.121], [-11.266, 4.678, 11.918], [-8.811, 4.68, 11.917], [-1.415, 1.856, 12.476], [-6.621, 1.855, 12.477], [-10.04, 1.848, 12.548], [-4.019, 4.75, 12.568], [-8.282, 3.221, 13.722], [-11.802, 3.223, 13.726], [-11.779, 0.463, 13.765], [-8.303, 0.461, 13.768], [-2.625, 3.299, 14.019], [-5.415, 3.296, 14.026], [-2.622, 0.455, 14.081], [-5.418, 0.453, 14.082], [-10.038, 4.67, 15.679], [-10.035, 1.866, 15.762], [-0.982, 1.894, 15.883], [-7.056, 1.896, 15.883], [-1.017, 4.7, 15.919], [-7.016, 4.701, 15.918], [-4.012, 1.89, 16.081], [-4.012, 4.684, 16.187], [-11.471, 0.446, 17.723], [-8.608, 3.292, 17.761], [-5.633, 0.477, 17.923], [-2.381, 3.287, 17.963], [-2.397, 0.474, 17.93], [-11.469, 3.292, 17.756], [-8.601, 0.443, 17.726], [-5.65, 3.288, 17.955], [-0.834, 4.715, 19.774], [-10.035, 1.867, 19.772], [-7.187, 4.715, 19.776], [-4.018, 1.878, 19.778], [-0.791, 1.855, 19.774], [-10.036, 4.724, 19.774], [-7.233, 1.856, 19.775], [-4.02, 4.727, 19.778], [-11.472, 0.444, 21.823], [-8.611, 3.29, 21.79], [-5.636, 0.476, 21.631], [-2.377, 3.287, 21.591], [-2.396, 0.475, 21.622], [-11.469, 3.291, 21.793], [-8.603, 0.442, 21.821], [-5.653, 3.286, 21.599]]}, "structure_relaxed_in_r2scan": {"lattice_angstrom": [[0.0, 5.667, 0.0], [-12.044, 0.0, 0.0], [-0.007, -0.003, 39.565]], "species": ["Pt", "Sn", "Sn", "Sn", "Pt", "Pt", "Sn", "Pt", "Pt", "Pt", "Pt", "Pt", "Pt", "Pt", "Pt", "Pt", "As", "Al", "Al", "Al", "As", "As", "As", "As", "Ga", "As", "Ga", "Ga", "Al", "Al", "Al", "As", "As", "As", "Ga", "As", "Ga", "As", "Ga", "As", "Al", "Al", "Al", "As", "As", "As", "Ga", "As", "Ga", "As", "Ga", "As", "Al", "Al", "Al", "As", "As", "As", "Ga", "As", "Ga", "As", "Ga", "As", "Al", "Al", "Al", "As", "As", "As", "Ga", "As", "Ga", "As", "Ga", "As", "As", "As", "As", "Al", "Al", "Al", "Ga", "Ga", "As", "Ga", "As", "As", "As", "As", "Al", "Al", "Al", "As", "Pt", "Pt", "Pt", "Pt", "Pt", "Pt", "Pt", "Pt", "Pt", "Sn", "Pt", "Pt", "Sn", "Sn", "Sn", "Pt", "Pt", "Pt", "Pt", "Pt", "Pt", "Pt", "Pt", "Pt", "Sn", "Sn", "Sn", "Sn", "Pt", "Pt", "Pt", "Pt", "Pt", "Pt", "Pt", "Pt", "Pt", "Pt", "Pt", "Pt"], "cartesian_positions_angstrom": [[-4.008, 4.65, -16.232], [-4.01, 1.886, -16.06], [-7.033, 4.695, -15.867], [-0.99, 4.695, -15.868], [-7.096, 1.909, -15.881], [-0.928, 1.908, -15.88], [-10.031, 1.856, -15.714], [-10.031, 4.658, -15.701], [-2.615, 0.468, -14.113], [-5.406, 0.468, -14.115], [-5.406, 3.296, -14.045], [-2.615, 3.296, -14.044], [-8.235, 0.461, -13.717], [-11.83, 0.461, -13.718], [-11.819, 3.212, -13.677], [-8.247, 3.212, -13.674], [-4.011, 4.745, -12.637], [-10.033, 1.826, -12.577], [-1.459, 1.862, -12.481], [-6.561, 1.862, -12.482], [-8.796, 4.675, -11.898], [-11.271, 4.674, -11.899], [-6.05, 1.392, -10.111], [-1.975, 1.392, -10.111], [-4.013, 5.627, -10.196], [-10.035, 1.556, -10.023], [-11.986, 5.735, -9.802], [-8.084, 5.736, -9.801], [-5.994, 2.808, -8.076], [-2.034, 2.808, -8.076], [-10.036, 2.866, -7.997], [-4.013, 4.253, -8.11], [-0.018, 4.202, -7.95], [-8.009, 4.202, -7.95], [-8.029, 0.0, -6.022], [-10.037, 1.422, -6.022], [-4.015, 0.0, -6.022], [-6.022, 1.422, -6.022], [0.0, 0.0, -6.022], [-2.007, 1.422, -6.022], [-10.037, 2.833, -4.015], [-6.022, 2.833, -4.015], [-2.007, 2.833, -4.015], [-8.029, 4.245, -4.015], [-4.015, 4.245, -4.015], [0.0, 4.245, -4.015], [-8.029, 0.0, -2.007], [-10.037, 1.422, -2.007], [-4.015, 0.0, -2.007], [-6.022, 1.422, -2.007], [0.0, 0.0, -2.007], [-2.007, 1.422, -2.007], [-10.037, 2.833, 0.0], [-6.022, 2.833, 0.0], [-2.007, 2.833, 0.0], [-8.029, 4.245, 0.0], [-4.015, 4.245, 0.0], [0.0, 4.245, 0.0], [-8.029, 0.0, 2.007], [-10.037, 1.422, 2.007], [-4.015, 0.0, 2.007], [-6.022, 1.422, 2.007], [0.0, 0.0, 2.007], [-2.007, 1.422, 2.007], [-10.037, 2.833, 4.015], [-6.022, 2.833, 4.015], [-2.007, 2.833, 4.015], [-8.029, 4.245, 4.015], [-4.015, 4.245, 4.015], [0.0, 4.245, 4.015], [-8.029, 0.0, 6.022], [-10.037, 1.422, 6.022], [-4.015, 0.0, 6.022], [-6.022, 1.422, 6.022], [0.0, 0.0, 6.022], [-2.007, 1.422, 6.022], [-8.013, 4.204, 7.952], [-0.021, 4.204, 7.952], [-4.016, 4.255, 8.111], [-10.039, 2.867, 7.998], [-5.996, 2.81, 8.076], [-2.036, 2.809, 8.076], [-8.089, 5.737, 9.803], [-11.99, 5.738, 9.804], [-10.04, 1.56, 10.027], [-4.018, 5.629, 10.197], [-1.98, 1.394, 10.111], [-6.055, 1.394, 10.111], [-11.278, 4.681, 11.904], [-8.803, 4.682, 11.904], [-1.468, 1.866, 12.482], [-6.568, 1.866, 12.482], [-10.04, 1.832, 12.583], [-4.019, 4.749, 12.635], [-8.252, 3.217, 13.678], [-11.829, 3.218, 13.679], [-11.84, 0.467, 13.722], [-8.241, 0.467, 13.722], [-2.624, 3.3, 14.043], [-5.413, 3.3, 14.046], [-2.624, 0.472, 14.112], [-5.413, 0.471, 14.115], [-10.038, 4.653, 15.699], [-10.038, 1.856, 15.713], [-0.94, 1.912, 15.882], [-7.1, 1.912, 15.883], [-1.002, 4.698, 15.87], [-7.038, 4.698, 15.87], [-4.016, 1.888, 16.061], [-4.015, 4.653, 16.232], [-11.476, 0.445, 17.706], [-8.617, 3.292, 17.785], [-5.646, 0.494, 17.9], [-2.352, 3.294, 17.98], [-2.388, 0.492, 17.904], [-11.465, 3.295, 17.78], [-8.601, 0.443, 17.711], [-5.684, 3.296, 17.976], [-0.856, 4.721, 19.782], [-10.039, 1.874, 19.782], [-7.175, 4.721, 19.782], [-4.019, 1.888, 19.785], [-0.78, 1.825, 19.782], [-10.041, 4.761, 19.782], [-7.249, 1.824, 19.783], [-4.02, 4.752, 19.785], [-11.477, 0.442, 21.855], [-8.618, 3.29, 21.781], [-5.648, 0.492, 21.668], [-2.347, 3.295, 21.587], [-2.387, 0.493, 21.663], [-11.463, 3.291, 21.785], [-8.602, 0.44, 21.851], [-5.688, 3.294, 21.592]]}}], "notes_on_the_results": {"notes": ["in 1 of its 3 cells the two crystals have mixed, so the interface isn't abrupt: the barrier there is that of the mixed layer found, and not of the contact's own crystal and face, and the interface energy includes the heat of that reaction, as far as this thin cell and short search let it go", "the search could add or remove atoms at the chemical potentials given, as if from a reservoir, and the interface energy includes what that gained; had the two crystals been their only source, with pure elements left over or the alloy's proportions shifted, the same cells would give 0.39 J/m², or less if those elements reacted in turn"]}, "run_times": ["structure search with the learned potential PET-MAD, 3 runs (88 to 134 atoms): 427 to 658 s each on 16 vCPUs (AMD EPYC).", "r²SCAN relaxation in our DFT code, 3 runs (88 to 134 atoms): 117 to 210 s each on 16 vCPUs (Intel Xeon).", "r²SCAN single point in our DFT code (88 atoms): 287 s on 16 vCPUs (Intel Xeon).", "r²SCAN single point in our DFT code, 2 runs (133 to 134 atoms): 204 to 329 s each on 16 vCPUs (Intel Xeon)."]}